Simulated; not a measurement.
{"formula": "AgCu2SbS4", "space_group": "I-42m", "property": "electric field gradients and quadrupole couplings", "method": {"name": "r²SCAN", "program": "dft", "known_error": "In our tests on 74 crystals, 83 quadrupole couplings of various elements lay typically 10% from the measured ones, and within 25% four times in five, though small ones can be far off."}, "notes": ["The gradients are for atoms at rest. Vzz is the tensor's principal value of largest size. A coupling is the size of eQVzz/h, for the isotope's tabulated quadrupole moment Q (Stone, IAEA, INDC(NDS)-0833, 2021).", "Spin–orbit coupling is left out, which can move the gradients at and beside Sb. In our tests it moved some heavy elements' by next to nothing, and Bi's in Bi₂Se₃ by over half.", "The remaining notes are on the crystal's structure and ground state.", "r²SCAN puts Cu's and Ag's filled d levels too high, so such a compound's gap is typically 0.6 to 1.1 eV too narrow, and can close."], "caution": "Some of these results are doubtful; see the notes after them.", "values": {"sites": {"Ag": {"Vzz_1e21_V_per_m2": 3.21, "asymmetry": 0.0}, "Cu": {"Vzz_1e21_V_per_m2": -0.61, "asymmetry": 0.0, "Vzz_axis": "along c", "isotope": "63Cu", "quadrupole_coupling_size_MHz": 3.26, "highest_NQR_line_MHz": 1.63}, "Sb": {"Vzz_1e21_V_per_m2": -0.83, "asymmetry": 0.0, "isotope": "121Sb", "quadrupole_coupling_size_MHz": 11.0, "highest_NQR_line_MHz": 3.29}, "S": {"Vzz_1e21_V_per_m2": 16.2, "asymmetry": 0.12, "isotope": "33S", "quadrupole_coupling_size_MHz": 27.2, "highest_NQR_line_MHz": 13.7}}}, "structure": {"cell": {"a": 5.579, "c": 10.71}, "sites": [["Ag", "2a", 0, 0, 0], ["Cu", "4d", 0, 0.5, 0.25], ["Sb", "2b", 0, 0, 0.5], ["S", "8i", 0.2402, 0.2402, 0.3603]], "relaxed_in": "r²SCAN", "starting_structure": "a calculated one from the Alexandria database"}, "ground_state": {"method": "r²SCAN", "program": "dft", "energy_above_hull_meV_per_atom": 18, "magnetic_order": "none"}, "notes_on_the_results": {"notes": ["By Löwdin's projections, Cu's d orbitals hold 9.76 electrons, and dxy + dx²−y² − (dxz + dyz)/2 − dz² is −0.05, with z along the axis of Vzz. These counts move charge from anions to cations, so they compare only between sites with like neighbours, and to about 0.03 electron. A positive imbalance makes Vzz more positive, but uneven p orbitals, which aren't counted, often outweigh it.", "At Ag, Sb and S, a coarser mesh of k-points may change the gradient by up to a quarter, or by 0.04 × 10²¹ V/m² where it is small."]}, "run_times": {"this_property": ["r²SCAN single point with electric field gradients (8 atoms, 15×15×15 k-mesh): 14 s on 16 vCPUs (AMD EPYC).", "r²SCAN single point with electric field gradients (8 atoms, 1,152 k-points): 30 s on 4 vCPUs (AMD EPYC).", "r²SCAN single point (8 atoms, 600 k-points): 26 s on 4 vCPUs (AMD EPYC).", "Together these used 7.5 vCPU-minutes."]}}